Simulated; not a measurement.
{"formula": "MnP2S6", "space_group": "C2", "property": "band gap and magnetic moments under pressure", "method": {"name": "r²SCAN+rVV10, from cells of slightly less and more volume with the shape and atoms relaxed, at 0 K", "program": "dft", "known_error": "In our tests of r²SCAN on nine mostly stiff crystals without moments, the gap's dE/d ln V was on average 1.0 eV from the measured one and its dE/dP 7 meV per GPa, though a soft crystal's error per GPa can be many times that, and those tests say nothing of a magnet's slopes."}, "notes": ["Its molecules, chains or layers are only weakly bound to one another, so the modulus, and any slope per GPa, is rough.", "The remaining notes are on the crystal's structure and ground state.", "Without a U, the gap in r²SCAN+rVV10 of a compound with moments on an open d shell can be several times too narrow.", "r²SCAN+rVV10 can choose the wrong magnetic order, or give one to a crystal that really has none."], "caution": "Some of these results are doubtful; see the notes after them.", "values": {"gap_slope_with_pressure_meV_per_GPa": 46.2, "gap_slope_with_log_volume_eV": -1.07, "least_direct_gap_slope_with_log_volume_eV": -0.86, "log_moment_slope_with_log_volume": 0.4, "hydrostatic_bulk_modulus_GPa": 23.1}, "structure": {"cell": {"a": 5.838, "b": 10.119, "c": 6.648, "beta": 106.48}, "sites": [["Mn", "2a", 0, 0, 0], ["P", "4c", 0.0549, 0.6671, 0.1684], ["S", "4c", 0.2249, 0.8428, 0.247], ["S", "4c", 0.231, 0.0057, 0.7564], ["S", "4c", 0.2418, 0.1523, 0.2439]], "relaxed_in": "r²SCAN+rVV10", "starting_structure": "a calculated one from the Alexandria database"}, "ground_state": {"method": "r²SCAN+rVV10", "program": "dft", "energy_above_hull_meV_per_atom": 40, "band_gap_eV": 0.8, "magnetic_order": "antiferromagnetic", "kind_of_order_is_decided_in_this_method": false}, "notes_on_the_results": {"notes": ["With 2% less and more volume (steps of 0.02 in ln V), and the shape and atoms relaxed, in the same magnetic order, the pressure changes by +0.51 and −0.42 GPa, which is a bulk modulus of 23.1 GPa. Each 1% of volume changes a by 0.17%, b by 0.17% and c by 0.61%, and the angles too.", "The r²SCAN+rVV10 gap changes by +23 meV when squeezed and by −19 meV when stretched, so dE/d ln V is −1.07 eV and dE/dP is 46.2 meV per GPa.", "The least direct gap changes by +18 meV when squeezed and by −17 meV when stretched, so its dE/d ln V is −0.86 eV and its dE/dP is 37.1 meV per GPa.", "The integral of the spin density's size, which is 0.45 μB per atom, changes by −0.82% when squeezed and by +0.79% when stretched, so d ln m/d ln V is 0.40.", "A slope of under 1 eV in the volume is within the method's error, so even its sign is unsure.", "The remaining notes are on the crystal's structure and ground state.", "The magnetic order is undecided, since the lowest states are too close to rank with confidence.", "The gap depends on the order: in r²SCAN+rVV10 and on the same k-points, another state, with a net moment of 3.0 μB per formula unit, has a gap that is 0.14 eV narrower."]}, "run_times": {"this_property": ["r²SCAN+rVV10 relaxation in a fixed cell, 7 runs (18 atoms, 147 k-points, spin-polarised): from 16 s (1 step) to 45 s (5 steps) on 16 vCPUs (AMD EPYC), summing to 4.2 min.", "r²SCAN+rVV10 single point with band energies, 3 runs (18 atoms, 147 k-points, bands at 37 k-points, spin-polarised): 19 to 27 s each on 16 vCPUs (AMD EPYC), summing to 72 s.", "Together these used 87 vCPU-minutes."]}}